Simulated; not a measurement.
{"formula": "Sr2Bi2O5", "space_group": "Pnma", "property": "relaxed structure and ground state", "method": {"name": "BEEF-vdW", "program": "VASP 6.6.1", "in_general": "The crystal is relaxed with density functional theory in VASP, a plane-wave PAW code, using BEEF-vdW, a nonlocal van der Waals functional that was trained on molecules, solids and surfaces, with spin. DFT starts from a learned potential's guess (PET-MAD or PET-OMat) where that lies near the starting structure, and from the starting structure too where the guess goes far. A few collinear magnetic orders are tried wherever a moment survives, and the relaxation keeps the starting symmetry unless such an order lowers it. All this is at 0 K, for perfectly ordered crystals, without zero-point energy, spin–orbit coupling or a Hubbard U. VASP gives the energies, forces and stresses, and our own optimiser moves the atoms and the cell, with the stress corrected for the finite cutoff.", "caveats": ["Spin–orbit coupling, which is left out, may narrow this gap. In our tests on 266 insulators with bismuth, pooled over methods from PBE and r²SCAN to hybrids and G₀W₀, it took 0.45 eV off the gap in the median, and up to 1.7.", "It has also been described in Cmcm. This is the ordered structure in its subgroup Pnma."]}, "structure": {"cell": {"a": 14.777, "b": 6.275, "c": 7.787}, "sites": [["Sr", "4c", 0.0525, 0.25, 0.1234], ["Sr", "4c", 0.0666, 0.25, 0.6266], ["Bi", "4c", 0.3116, 0.25, 0.3705], ["Bi", "4c", 0.3188, 0.25, 0.8822], ["O", "4c", 0.2583, 0.25, 0.6282], ["O", "8d", 0.0853, 0.5093, 0.3673], ["O", "8d", 0.0916, 0.5102, 0.8823]], "relaxed_in": "BEEF-vdW", "starting_structure": "a calculated one from the Materials Project", "before_relaxation": {"space_group": "Pnma", "cell": {"a": 14.326, "b": 6.208, "c": 7.675}, "sites": [["Sr", "4c", 0.0527, 0.25, 0.123], ["Sr", "4c", 0.0654, 0.25, 0.6266], ["Bi", "4c", 0.3068, 0.25, 0.3675], ["Bi", "4c", 0.314, 0.25, 0.884], ["O", "4c", 0.2551, 0.25, 0.6278], ["O", "8d", 0.0874, 0.5091, 0.3671], ["O", "8d", 0.0938, 0.5101, 0.882]]}}, "values": {"volume_Å3_per_atom": 20.06, "density_g_per_cm3": 6.19, "formation_energy_eV_per_atom": -2.033, "band_gap_eV": 2.35, "least_direct_gap_eV": 2.37, "magnetic_order": "none"}, "notes_on_the_results": {"notes": ["Relaxed Sr₂Bi₂O₅: space group Pnma, 36 atoms in the primitive cell, 20.06 Å³ per atom, 6.19 g/cm³", "Neighbours: Sr1 has 6 O (4 at 2.55 and 2 at 2.61 Å) [distorted SrO₆ trigonal prism]. Sr2 has 7 O at 2.60 to 2.83 Å. Bi1 and Bi2 have 3 O at 2.07 to 2.17 Å [BiO₃ trigonal pyramid]. O1 has 2 Bi at 2.16 and 2.17 Å (134° apart) and 1 Sr at 2.83 Å. O2 and O3 have 1 Bi at 2.07 to 2.08 Å and 3 Sr at 2.55 to 2.71 Å. The shortest Sr–Bi distance is 3.56 Å, Bi–Bi 3.68 Å and Sr–Sr 3.87 Å.", "Formation energy: −2.033 eV per atom, from fcc Sr (space group Fm-3m), rhombohedral Bi (space group R-3m) and O₂ molecules.", "Magnetism: no moments survive from a start with parallel spins.", "Band gap (BEEF-vdW): 2.35 eV, indirect, from Γ to a point near k = (0, 0.2, 0). At their nearest, the two edges' k-points lie 0.20 Å⁻¹ apart. The least direct gap is 2.37 eV, at Γ. Spin–orbit coupling, which is left out, may narrow this gap. In our tests on 266 insulators with bismuth, pooled over methods from PBE and r²SCAN to hybrids and G₀W₀, it took 0.45 eV off the gap in the median, and up to 1.7. Here k is in the reciprocal axes of the conventional cell."]}, "run_times": {"this_calculation": ["The learned potential PET-MAD, first guess at the structure, which DFT may not use (36 atoms): 17 s on 4 vCPUs (Intel Xeon).", "VASP, BEEF-vdW single point, 2 runs (36 atoms): 4.9 min (8 k-points, spin-polarised, light settings) and 5.6 min (36 k-points) on 32 vCPUs (Intel Xeon).", "The learned potential PET-OMat, finite-difference Hessian to precondition DFT's relaxation (36 atoms): 11 s on 4 vCPUs (Intel Xeon).", "VASP, BEEF-vdW relaxation (36 atoms, 8 k-points, 4 steps): 14 min on 32 vCPUs (AMD EPYC).", "VASP, BEEF-vdW single point with band energies (36 atoms, 18 k-points, bands at 47 k-points): 13 min on 32 vCPUs (Intel Xeon).", "Together these used 20 vCPU-hours."]}}